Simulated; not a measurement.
{"formula": "Sr2MgTeO6", "space_group": "C2/m", "property": "Seebeck coefficient against doping and temperature", "of": {"carriers": "electrons"}, "method": {"name": "Boltzmann equation at a constant relaxation time, on HSE06's bands with spin–orbit coupling, as our own script fitted them to its levels and r²SCAN's", "program": "The DFT code and BoltzTraP2 26.3.1"}, "notes": ["BoltzTraP2 interpolated the bands from 394 k-points that symmetry leaves distinct, and misses further points near the edges by about 1 meV.", "Each mass is that of one parabolic band with as many electrons and the same conductivity or Seebeck coefficient.", "The values without an axis are for grains of all orientations side by side. In so low a symmetry the axes are the conductivity's principal ones, which are found anew at each doping and temperature.", "While one sign of carrier conducts, the coefficient depends on how the relaxation time changes with energy, and not on its length. The second set of values has scattering in proportion to the density of states, which in doped crystals missed measurements by more, nearly always falling short, and sometimes had the wrong sign.", "The highest power factor is sought among the dopings of 10¹⁷ to 10²¹ per cm³ that give the coefficient the carriers' own sign, and leave the Fermi level within 0.5 eV of the gap.", "Doping only moves the Fermi level in the static crystal's bands, which is crude at 10²¹ per cm³. Phonon drag and polarons are left out, and whether the crystal can be so doped or so heated isn't calculated.", "The remaining notes are on the crystal's structure and ground state.", "The gap in r²SCAN is typically 20 to 30% too narrow, by our tests."], "caution": "Some of these results are doubtful; see the notes after them.", "values": {"net_doping_per_cm3": [1e+18, 1e+19, 1e+20, 1e+21], "seebeck_coefficient_microvolt_per_K": {"300 K": [-384, -195, -60, null], "600 K": [-474, -279, -111, null], "900 K": [-528, -332, -151, null]}, "seebeck_coefficient_with_scattering_by_density_of_states_microvolt_per_K": {"300 K": [-333, -152, -37, null], "600 K": [-424, -232, -74, null], "900 K": [-476, -281, -107, null]}, "seebeck_coefficient_by_axis_microvolt_per_K": {"best conducting": {"300 K": [-383, -194, -60, null], "600 K": [-474, -279, -111, null], "900 K": [-528, -331, -151, null]}, "second": {"300 K": [-384, -195, -59, null], "600 K": [-474, -280, -111, null], "900 K": [-528, -332, -151, null]}, "third": {"300 K": [-384, -196, -59, null], "600 K": [-474, -280, -111, null], "900 K": [-528, -332, -151, null]}}, "conductivity_over_relaxation_time_1e18_per_ohm_m_s": {"300 K": [0.065, 0.64, 6.1, null], "600 K": [0.063, 0.62, 6.0, null], "900 K": [0.061, 0.6, 5.8, null]}, "conductivity_over_relaxation_time_by_axis_1e18_per_ohm_m_s": {"best conducting": {"300 K": [0.069, 0.69, 6.5, null], "600 K": [0.067, 0.66, 6.3, null], "900 K": [0.065, 0.64, 6.2, null]}, "second": {"300 K": [0.063, 0.62, 5.9, null], "600 K": [0.061, 0.6, 5.8, null], "900 K": [0.059, 0.58, 5.6, null]}, "third": {"300 K": [0.062, 0.62, 5.9, null], "600 K": [0.061, 0.6, 5.8, null], "900 K": [0.059, 0.58, 5.6, null]}}, "fermi_level_above_the_conduction_band_bottom_eV": {"300 K": [-0.05, 0.02, 0.17, null], "600 K": [-0.15, -0.03, 0.16, null], "900 K": [-0.28, -0.1, 0.14, null]}, "conductivity_mass_in_electron_masses": {"300 K": [0.43, 0.44, 0.46, null], "600 K": [0.45, 0.45, 0.47, null], "900 K": [0.47, 0.47, 0.49, null]}, "seebeck_mass_in_electron_masses": {"300 K": [0.42, 0.43, 0.44, null], "600 K": [0.43, 0.43, 0.44, null], "900 K": [0.44, 0.44, 0.44, null]}, "highest_power_factor_over_relaxation_time_1e10_W_per_m_K2_s": {"300 K": 2.7, "600 K": 7.4, "900 K": 13}, "doping_at_that_power_factor_per_cm3": {"300 K": 3e+19, "600 K": 7e+19, "900 K": 1e+20}, "seebeck_coefficient_at_that_power_factor_microvolt_per_K": {"300 K": -130, "600 K": -134, "900 K": -138}, "gap_of_these_bands_eV": 4.59}, "structure": {"cell": {"a": 9.694, "b": 5.596, "c": 5.63, "beta": 125.43}, "sites": [["Sr", "4i", 0.2499, 0, 0.7481], ["Mg", "2a", 0, 0, 0], ["Te", "2d", 0, 0.5, 0.5], ["O", "4i", 0.2594, 0, 0.2133], ["O", "8j", 0.024, 0.2584, 0.2842]], "relaxed_in": "r²SCAN", "starting_structure": "a calculated one from the Materials Project"}, "ground_state": {"method": "r²SCAN", "program": "dft", "energy_above_hull_meV_per_atom": 0, "magnetic_order": "none"}, "notes_on_the_results": {"notes": ["The bands are r²SCAN's, corrected by a fit to HSE06's own levels at 50 k-points. Near the edges the fit misses a point that is left out of it by about 2 meV, on average.", "The bands have a gap of 4.59 eV, against a gap of 3.54 eV in r²SCAN with spin–orbit coupling.", "Within 0.3 eV of their bottom, the conduction bands have minima at Γ (one valley).", "A null Seebeck coefficient at one doping is where the Fermi level would lie over 0.5 eV beyond the gap, which wasn't calculated."], "on_the_method": {"known_error": "In our only tests with gaps over 1 eV in r²SCAN, on three oxides and TiCoSb, whose gaps reach 2.2 eV, it fell short of all 14 measured coefficients, typically by a third."}}, "run_times": {"this_property": ["r²SCAN+SOC single point with band energies, 5 runs (10 atoms, 4×4×4 k-mesh): from 9 s (bands at 17 k-points) to 25 s (bands at 149 k-points) on 16 vCPUs (AMD EPYC), summing to 89 s.", "Gaussian-process model of a hybrid's correction to the bands, 3 runs: 1 to 2 s each on 4 vCPUs (AMD EPYC), summing to 5 s.", "HSE06+SOC single point with band energies, 2 runs (10 atoms, 48 k-points, light settings): 65 s (bands at 15 k-points) and 80 s (bands at 18 k-points) on 16 vCPUs (AMD EPYC).", "BoltzTraP2, band interpolation and Boltzmann transport (10 atoms, 9 bands, 394 irreducible k-points): 11 s on 4 vCPUs (AMD EPYC).", "BoltzTraP2, band interpolation and search for valleys (10 atoms, 9 bands, 394 irreducible k-points): 7 s on 4 vCPUs (AMD EPYC).", "Together these used 64 vCPU-minutes."]}}